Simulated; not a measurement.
{"material": "amorphous SiO₂/largely crystalline HfO₂ with an oxide layer of 75% Y and 25% Li", "family": "dipole layers between amorphous silica and largely crystalline hafnia", "design": {"dopant": "Li", "codopant": "Y", "share": 75}, "added_cations_1e14_per_cm2": {"Li": 1.81, "Y": 5.44}, "method": "Learned potentials made this structure. NEP89 quenched the two films, and PET-MAD relaxed them, and then, with every mass set to 25 u, melted the middle of the stack at 5000 K, held it at 3200 K for 4.5 ps, cooled it to 1400 K in 9 ps and then to 100 K, and relaxed it. r²SCAN at 500 eV (PAW, Γ point, dipole correction) then relaxed it for up to 12 steps, towards 0.12 eV/Å. Atoms tagged 0 stayed where the potentials put them, and those tagged 2 moved as one body. The undoped stacks' and crystalline oxides' values were calculated beforehand in the DFT code, with the same PAW files. A threshold shift is the vacuum step of a blank, which is the same stack with a layer of HfO₂, less this stack's.", "check_against_measurements": "This method missed its check: for six elements, differences between mean shifts were 0.32 V off, where 0.25 was allowed and predicting no change gives 0.44. That supports a large change's direction, and not its size. The other quantities are unchecked. No measured shift was compared for Li. Measured with Y alone, in other stacks: −0.14 V for 0.1 nm of its oxide, and −0.22 V for 0.7 nm (Zheng et al., IEEE Transactions on Electron Devices, 2022).", "limits": "There is no silicon channel, gate metal or fixed charge, and the layer was put at the interface by hand. The potentials have no explicit long-range electrostatics. PET-MAD's energies favour large dipoles more than r²SCAN's do, so it probably exaggerates differences between layers. The slab's free faces can set its gap. The melt's height is fixed by an assumed volume for each oxide, which the added thickness mostly repeats.", "note": "This is one small glass. Its step scatters from glass to glass by 0.6 to 1.2 V, depending on the layer, so only the mean of many is a prediction. A state's shares are as the DFT code divides it among the atoms, and another division would give other shares.", "zero_of_the_shifts": "The blank only adds HfO₂ to HfO₂, which should shift nothing, yet its vacuum step lies 0.26 ± 0.05 V from that of the stack with no layer, for an unknown cause. So the zero of these shifts is unsure by about that much, and those from the blank were mostly more negative than the measured ones.", "threshold_shift_of_all_cells_V": {"mean": -0.529, "standard_error": 0.073, "cells": 128, "mean_from_the_stack_with_no_layer": -0.265}, "r2SCAN": {"vacuum_step_hafnia_less_silica_eV": -0.722, "slab_gap_eV": 4.323, "highest_filled_state_shares": {"O": 0.95, "Si": 0.0, "Hf": 0.05, "Y": 0.0, "Li": 0.0}, "lowest_empty_state_shares": {"O": 0.41, "Si": 0.0, "Hf": 0.58, "Y": 0.01, "Li": 0.0}, "threshold_shift_V": -0.706, "largest_force_left_eV_per_angstrom": 0.088, "dopants": {"Li": {"effective_coordination_number": 3.45, "oxygen_bond_angstrom": 1.998, "share_of_its_oxygens_on_Si": 1.0, "share_of_its_oxygens_on_Hf": 0.0}, "Y": {"effective_coordination_number": 5.39, "oxygen_bond_angstrom": 2.269, "share_of_its_oxygens_on_Si": 0.62, "share_of_its_oxygens_on_Hf": 0.5}}, "Si_O_Si_bridges": 40, "oxygens_on_one_Si": 16, "O_O_bonds": 0}, "structure_from_the_learned_potentials": {"cell_angstrom": [10.5, 10.5, 29.0], "elements": "O Si Si Si O O O Si O O O Si Si O Si O Si Si Si O Si O O Si O O O Si Si O O O O O Si O O Si O O Si O O O O Si O O Si O O O O Si O Si O O O Si Si O O Si O O O O O O O O O O O O O O O Hf O O O Hf O O O Hf O O Hf O Hf O O O O Hf O O O Hf O O Hf O O Hf Hf Hf O O O Hf O Hf O O O O O Hf Hf Hf Hf O O O Hf Hf O O Hf O O O Hf Hf Hf O Hf O O O O O Y Y O O O Y Y O O Li Y Li O O O Y", "tags": "001111000001101110010001101001100011101001111100110101001111100011011110122121111112121212212111211222211221211221212212121221111222122211212221111111111111111111", "positions_angstrom": [[3.377, 3.662, 6.155], [4.443, 4.417, 7.138], [7.32, 6.793, 9.255], [6.311, 2.03, 11.036], [8.344, 6.474, 13.188], [1.104, 6.355, 12.418], [4.053, 10.207, 8.603], [3.452, 9.07, 7.6], [10.32, 10.194, 5.968], [0.429, 7.787, 7.251], [9.6, 4.135, 7.466], [3.555, 8.912, 12.596], [4.312, 10.382, 10.199], [0.727, 4.237, 5.511], [5.698, 2.751, 13.954], [5.739, 0.639, 10.402], [0.917, 7.782, 11.686], [1.226, 7.245, 8.6], [0.24, 4.218, 8.585], [5.699, 1.643, 15.141], [5.361, 7.169, 7.083], [0.87, 9.965, 8.423], [9.397, 2.346, 5.477], [8.738, 9.053, 10.824], [0.736, 1.422, 10.196], [4.699, 8.564, 6.696], [7.85, 2.243, 10.534], [9.644, 3.925, 5.879], [10.428, 0.563, 9.098], [1.962, 8.906, 12.207], [9.245, 10.307, 9.915], [4.219, 6.012, 7.016], [7.773, 5.666, 8.11], [6.551, 6.678, 6.091], [1.968, 1.784, 11.185], [5.337, 3.249, 10.705], [10.003, 3.826, 9.954], [0.819, 9.331, 6.923], [7.994, 4.553, 11.533], [2.749, 7.837, 8.438], [1.814, 3.294, 6.357], [8.431, 7.906, 9.644], [3.144, 0.737, 10.875], [7.029, 3.62, 14.447], [4.304, 3.456, 13.684], [0.089, 2.173, 13.552], [6.019, 4.172, 6.746], [0.948, 5.666, 8.696], [6.699, 9.038, 16.119], [7.64, 9.367, 11.952], [9.992, 1.498, 7.845], [9.929, 8.51, 11.886], [1.41, 1.772, 5.947], [3.96, 4.015, 10.283], [2.364, 9.515, 6.472], [7.235, 5.285, 6.601], [3.911, 7.512, 13.248], [2.61, 3.229, 10.803], [0.856, 7.746, 10.072], [8.927, 3.349, 11.065], [7.242, 5.821, 12.164], [4.112, 3.984, 8.663], [5.928, 7.349, 8.611], [10.37, 1.303, 6.263], [6.709, 6.467, 10.747], [1.45, 1.719, 12.728], [1.483, 3.366, 7.955], [5.176, 9.376, 16.135], [4.346, 8.979, 11.055], [9.739, 2.957, 12.382], [3.88, 5.443, 10.997], [8.346, 4.826, 5.484], [8.717, 1.294, 19.881], [3.455, 5.256, 21.705], [10.453, 0.005, 21.702], [8.656, 9.068, 19.755], [6.953, 7.783, 21.515], [5.285, 1.367, 19.921], [1.862, 5.465, 15.282], [3.474, 8.036, 19.441], [5.112, 6.437, 19.823], [10.364, 9.334, 17.754], [5.246, 8.939, 19.408], [10.454, 3.782, 23.091], [1.886, 9.286, 19.19], [8.702, 2.488, 23.462], [8.501, 3.808, 19.145], [1.704, 1.118, 21.985], [3.531, 0.897, 17.933], [5.203, 7.74, 23.47], [3.455, 3.78, 23.088], [4.108, 10.171, 13.406], [5.206, 1.117, 21.985], [5.976, 5.665, 13.146], [1.688, 6.8, 19.963], [5.414, 3.677, 18.83], [3.452, 2.529, 21.501], [0.053, 7.953, 19.406], [7.396, 1.446, 17.661], [1.708, 4.928, 23.522], [3.454, 0.002, 21.699], [8.704, 6.374, 22.002], [1.703, 2.488, 23.455], [10.191, 1.327, 17.782], [1.615, 3.736, 16.432], [8.704, 10.185, 23.519], [10.455, 5.258, 21.709], [6.86, 7.803, 19.368], [10.453, 9.037, 23.097], [1.539, 0.262, 17.707], [6.91, 6.191, 17.935], [5.204, 2.487, 23.457], [10.446, 2.533, 21.504], [6.87, 5.696, 15.078], [5.204, 4.927, 23.52], [8.909, 5.463, 17.99], [10.445, 7.784, 21.516], [8.701, 7.742, 23.477], [7.759, 10.127, 15.453], [6.953, 2.531, 21.502], [8.658, 5.212, 15.943], [8.703, 1.121, 21.987], [6.906, 2.459, 19.343], [5.206, 6.369, 21.998], [6.955, 3.78, 23.09], [7.35, 8.902, 17.621], [7.115, 7.74, 15.2], [10.467, 6.733, 17.772], [8.708, 10.355, 18.274], [3.454, 9.036, 23.094], [6.956, 5.256, 21.707], [1.705, 10.183, 23.516], [10.257, 2.634, 19.303], [5.203, 10.183, 23.517], [1.701, 7.741, 23.469], [8.706, 4.929, 23.523], [4.781, 5.438, 17.935], [3.663, 2.37, 19.167], [6.954, 9.035, 23.096], [1.65, 1.785, 19.617], [1.704, 6.37, 21.999], [6.955, 0.003, 21.702], [3.452, 7.781, 21.513], [8.817, 6.553, 19.797], [10.416, 7.631, 14.821], [3.408, 6.95, 17.734], [10.303, 5.591, 14.098], [3.522, 5.459, 13.236], [1.971, 1.834, 16.202], [0.186, 4.006, 17.824], [2.166, 9.59, 16.232], [1.503, 7.536, 16.343], [8.833, 8.791, 13.95], [0.352, 3.39, 14.626], [6.28, 1.834, 12.656], [6.009, 10.286, 12.643], [7.94, 1.808, 15.549], [4.76, 7.068, 10.57], [3.134, 3.97, 17.832], [5.197, 5.345, 15.989], [9.655, 1.037, 14.199], [3.851, 0.411, 15.529]]}, "structure_after_r2SCAN": {"cell_angstrom": [10.5, 10.5, 29.0], "elements": "O Si Si Si O O O Si O O O Si Si O Si O Si Si Si O Si O O Si O O O Si Si O O O O O Si O O Si O O Si O O O O Si O O Si O O O O Si O Si O O O Si Si O O Si O O O O O O O O O O O O O O O Hf O O O Hf O O O Hf O O Hf O Hf O O O O Hf O O O Hf O O Hf O O Hf Hf Hf O O O Hf O Hf O O O O O Hf Hf Hf Hf O O O Hf Hf O O Hf O O O Hf Hf Hf O Hf O O O O O Y Y O O O Y Y O O Li Y Li O O O Y", "tags": "001111000001101110010001101001100011101001111100110101001111100011011110122121111112121212212111211222211221211221212212121221111222122211212221111111111111111111", "positions_angstrom": [[3.377, 3.662, 6.155], [4.443, 4.417, 7.138], [7.337, 6.799, 9.227], [6.382, 1.896, 10.923], [8.504, 6.405, 12.977], [1.032, 6.29, 12.187], [4.053, 10.207, 8.603], [3.452, 9.07, 7.6], [10.32, 10.194, 5.968], [0.429, 7.787, 7.251], [9.6, 4.135, 7.466], [3.581, 8.792, 12.525], [4.338, 10.273, 10.196], [0.727, 4.237, 5.511], [5.86, 2.585, 13.847], [5.799, 0.458, 10.409], [0.917, 7.767, 11.611], [1.226, 7.245, 8.6], [0.24, 4.218, 8.585], [5.906, 1.418, 14.968], [5.361, 7.169, 7.083], [0.87, 9.965, 8.423], [9.397, 2.346, 5.477], [8.748, 9.05, 10.774], [0.77, 1.405, 10.171], [4.699, 8.564, 6.696], [7.873, 2.159, 10.318], [9.644, 3.925, 5.879], [10.428, 0.563, 9.098], [1.984, 8.853, 12.168], [9.229, 10.323, 9.889], [4.219, 6.012, 7.016], [7.773, 5.666, 8.11], [6.551, 6.678, 6.091], [2.036, 1.73, 11.124], [5.348, 3.056, 10.605], [10.007, 3.828, 9.952], [0.819, 9.331, 6.923], [7.934, 4.357, 11.538], [2.749, 7.837, 8.438], [1.814, 3.294, 6.357], [8.436, 7.922, 9.587], [3.192, 0.664, 10.85], [7.112, 3.512, 14.411], [4.427, 3.191, 13.565], [0.11, 1.963, 13.403], [6.019, 4.172, 6.746], [0.948, 5.666, 8.696], [6.763, 8.882, 15.874], [7.654, 9.295, 11.913], [9.992, 1.498, 7.845], [9.969, 8.558, 11.806], [1.41, 1.772, 5.947], [4.018, 3.935, 10.288], [2.364, 9.515, 6.472], [7.235, 5.285, 6.601], [3.827, 7.434, 13.304], [2.643, 3.176, 10.75], [0.823, 7.821, 10.007], [8.911, 3.231, 10.976], [7.329, 5.732, 12.097], [4.112, 3.984, 8.663], [5.928, 7.349, 8.611], [10.37, 1.303, 6.263], [6.781, 6.379, 10.697], [1.536, 1.65, 12.669], [1.483, 3.366, 7.955], [5.244, 9.209, 15.875], [4.319, 8.813, 10.96], [9.722, 2.731, 12.258], [4.036, 5.322, 11.068], [8.346, 4.826, 5.484], [8.826, 1.028, 19.52], [3.56, 4.975, 21.33], [10.559, -0.276, 21.327], [8.787, 8.807, 19.397], [7.059, 7.502, 21.14], [5.376, 1.121, 19.559], [1.979, 5.206, 14.983], [3.564, 7.798, 19.086], [5.254, 6.141, 19.415], [10.462, 9.154, 17.402], [5.351, 8.66, 19.126], [10.56, 3.501, 22.716], [1.983, 9.036, 18.802], [8.808, 2.207, 23.087], [8.59, 3.553, 18.777], [1.809, 0.838, 21.61], [3.613, 0.664, 17.597], [5.309, 7.46, 23.095], [3.56, 3.499, 22.712], [4.229, 10.082, 13.206], [5.311, 0.836, 21.61], [6.108, 5.617, 13.128], [1.804, 6.552, 19.598], [5.499, 3.41, 18.424], [3.558, 2.248, 21.126], [0.189, 7.761, 19.041], [7.462, 1.213, 17.372], [1.813, 4.647, 23.146], [3.559, -0.279, 21.324], [8.809, 6.093, 21.627], [1.809, 2.207, 23.08], [10.215, 1.154, 17.355], [1.673, 3.53, 16.135], [8.81, 9.904, 23.144], [10.56, 4.977, 21.334], [6.942, 7.503, 19.018], [10.558, 8.756, 22.722], [1.595, 0.074, 17.33], [6.988, 5.868, 17.357], [5.31, 2.206, 23.082], [10.552, 2.252, 21.129], [6.99, 5.58, 15.094], [5.31, 4.646, 23.145], [9.118, 5.216, 17.663], [10.55, 7.504, 21.141], [8.807, 7.461, 23.102], [7.915, 9.973, 15.38], [7.058, 2.25, 21.127], [8.882, 5.054, 15.658], [8.809, 0.84, 21.612], [6.989, 2.235, 19.003], [5.312, 6.088, 21.623], [7.061, 3.499, 22.715], [7.39, 8.623, 17.362], [7.198, 7.616, 14.936], [10.62, 6.548, 17.433], [8.77, 10.104, 17.912], [3.56, 8.755, 22.719], [7.062, 4.975, 21.332], [1.811, 9.902, 23.141], [10.329, 2.375, 18.955], [5.308, 9.902, 23.142], [1.807, 7.46, 23.094], [8.811, 4.648, 23.148], [4.79, 5.168, 17.564], [3.76, 2.122, 18.834], [7.06, 8.754, 22.721], [1.72, 1.518, 19.227], [1.81, 6.09, 21.624], [7.06, -0.278, 21.327], [3.557, 7.5, 21.138], [8.852, 6.285, 19.415], [10.54, 7.443, 14.585], [3.495, 6.735, 17.38], [10.378, 5.42, 13.823], [3.848, 5.313, 13.393], [2.064, 1.649, 15.887], [0.306, 3.829, 17.575], [2.264, 9.438, 15.865], [1.685, 7.37, 15.971], [8.972, 8.697, 13.83], [0.224, 3.153, 14.53], [6.505, 1.75, 12.539], [6.105, 10.208, 12.547], [8.164, 1.671, 15.357], [4.792, 6.939, 10.489], [3.196, 3.744, 17.53], [5.091, 5.19, 15.593], [9.756, 0.731, 13.978], [3.975, 0.312, 15.284]]}, "run_times": ["melt and quench of 2 cells with the learned potential PET-MAD, 64 runs (162 atoms): 1,920 to 5,790 s each on 4 vCPUs (AMD EPYC, Intel Xeon).", "r²SCAN relaxation, 128 runs (162 atoms): 92 to 1,271 s each on 16 vCPUs (AMD EPYC, Intel Xeon).", "HSE06 single point, 4 runs (162 atoms): 438 to 804 s each on 16 vCPUs (AMD EPYC, Intel Xeon)."]}